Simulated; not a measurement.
{"series": "Core levels after a step on hydroxylated hexagonal La₂O₃(0001), with 10.0 OH per nm²: first AlL₃ binds at O–H and loses L as HL; and in this step H₂O replaces the grafted group's L with OH, releasing HL", "what_changes": "the ligand L", "about": "These values are gathered from the members' own records, and the series may have further members that aren't given here. A pair of members is compared in the methods that have both. The methods disagree on it if two put it in opposite orders, each by more than any stated margin, and it's otherwise too close to tell if one is within that margin. Signs are counted likewise. A percentage is null where the mean size is within the margin. Agreement between methods doesn't show that they're right.", "quantities": [{"quantity": "Al 2p3/2 binding energy from the clean face's vacuum level, in eV", "methods_and_checks": ["Plane-wave PAW DFT in VASP 6.6.1, as the difference of total energies with and without a core hole, corrected on a surface for the hole's periodic images. Each functional takes the same structure, which r²SCAN+rVV10 in our DFT code relaxed, mostly from a learned potential's proposal. Each element's binding energies are tied to one measured line, so the functionals' agreement on their size shows little, and it's their changes between members that test them. The runs have a frozen core, and on our test molecules r²SCAN's 2p shifts of Al, Si, P and S were on average 6 to 7% larger than all-electron PySCF's, by up to 0.6 eV, and some metals' were off by as large a share or more. A small shift whose initial- and final-state parts nearly cancel can be off by a larger one. A member with unlike atoms of an element gives the sort that its note names. Unless the quantity names an element, that atom can be of another element from one member to the next, as the one that binds comes first. Outside metals each face has its own zero, its vacuum level, so a change of binding energy between faces includes that of their potentials, and spectra wouldn't show it as it stands. Members can differ in their site and coverage, and their own records have the known errors."], "members": [{"member": "Cl", "note": "2p3/2 of Al in AlClHO, bonded to O and Cl, and to 2 O of the surface; its own record has a doubt; its sort is unchecked against measurements. Its energy was slow to settle, as La₂O₃'s is without a hole too.", "r²SCAN": 77.48, "HSE06": 77.44, "PBEsol": 77.29}, {"member": "Et", "note": "2p3/2 of Al in C2H6AlO, bonded to O and C, and to 2 O of the surface; its own record has a doubt; its sort is unchecked against measurements. Its energy was slow to settle, as La₂O₃'s is without a hole too.", "r²SCAN": 76.93, "HSE06": 76.88, "PBEsol": 76.8}, {"member": "Me", "note": "2p3/2 of Al in CH4AlO, bonded to O and C, and to 2 O of the surface; its own record has a doubt; its sort is unchecked against measurements. Its energy was slow to settle, as La₂O₃'s is without a hole too.", "r²SCAN": 77.0, "HSE06": 76.95, "PBEsol": 76.87}], "agreement": {"margin": 0.1, "all methods": {"on_each_member's_sign": {"agree": 3, "disagree": 0}, "on_each_pair's_order": {"agree": 2, "disagree": 0, "too_close_to_tell": 1}}, "HSE06 against r²SCAN": {"on_each_member's_sign": {"agree": 3, "disagree": 0}, "on_each_pair's_order": {"agree": 2, "disagree": 0, "too_close_to_tell": 1}, "mean_difference": -0.0467, "mean_absolute_difference_as_percent_of_the_mean_size": 0.1, "mean_absolute_difference_in_changes_between_members_as_percent_of_their_mean_size": 1.8}, "PBEsol against r²SCAN": {"on_each_member's_sign": {"agree": 3, "disagree": 0}, "on_each_pair's_order": {"agree": 2, "disagree": 0, "too_close_to_tell": 1}, "mean_difference": -0.15, "mean_absolute_difference_as_percent_of_the_mean_size": 0.2, "mean_absolute_difference_in_changes_between_members_as_percent_of_their_mean_size": 10.9}}}, {"quantity": "O 1s binding energy from the clean face's vacuum level, in eV", "methods_and_checks": ["Plane-wave PAW DFT in VASP 6.6.1, as the difference of total energies with and without a core hole, corrected on a surface for the hole's periodic images. Each functional takes the same structure, which r²SCAN+rVV10 in our DFT code relaxed, mostly from a learned potential's proposal. Each element's binding energies are tied to one measured line, so the functionals' agreement on their size shows little, and it's their changes between members that test them. The runs have a frozen core, and on our test molecules r²SCAN's 2p shifts of Al, Si, P and S were on average 6 to 7% larger than all-electron PySCF's, by up to 0.6 eV, and some metals' were off by as large a share or more. A small shift whose initial- and final-state parts nearly cancel can be off by a larger one. A member with unlike atoms of an element gives the sort that its note names. Unless the quantity names an element, that atom can be of another element from one member to the next, as the one that binds comes first. Outside metals each face has its own zero, its vacuum level, so a change of binding energy between faces includes that of their potentials, and spectra wouldn't show it as it stands. Members can differ in their site and coverage, and their own records have the known errors."], "members": [{"member": "Cl", "note": "1s of O in AlClHO, bonded to H and Al; its own record has a doubt; its sort is unchecked against measurements. Its energy was slow to settle, as La₂O₃'s is without a hole too.", "r²SCAN": 535.63, "HSE06": 535.58, "PBEsol": 535.63}, {"member": "Et", "note": "1s of O in C2H6AlO, bonded to H and Al, and to La of the surface; its own record has a doubt; its sort is unchecked against measurements. Its energy was slow to settle, as La₂O₃'s is without a hole too.", "r²SCAN": 535.93, "HSE06": 535.89, "PBEsol": 535.92}, {"member": "Me", "note": "1s of O in CH4AlO, bonded to H and Al, and to La of the surface; its own record has a doubt; its sort is unchecked against measurements. Its energy was slow to settle, as La₂O₃'s is without a hole too.", "r²SCAN": 535.92, "HSE06": 535.87, "PBEsol": 535.91}], "agreement": {"margin": 0.1, "all methods": {"on_each_member's_sign": {"agree": 3, "disagree": 0}, "on_each_pair's_order": {"agree": 2, "disagree": 0, "too_close_to_tell": 1}}, "HSE06 against r²SCAN": {"on_each_member's_sign": {"agree": 3, "disagree": 0}, "on_each_pair's_order": {"agree": 2, "disagree": 0, "too_close_to_tell": 1}, "mean_difference": -0.0467, "mean_absolute_difference_as_percent_of_the_mean_size": 0.0, "mean_absolute_difference_in_changes_between_members_as_percent_of_their_mean_size": 3.3}, "PBEsol against r²SCAN": {"on_each_member's_sign": {"agree": 3, "disagree": 0}, "on_each_pair's_order": {"agree": 2, "disagree": 0, "too_close_to_tell": 1}, "mean_difference": -0.00667, "mean_absolute_difference_as_percent_of_the_mean_size": 0.0, "mean_absolute_difference_in_changes_between_members_as_percent_of_their_mean_size": 3.3}}}, {"quantity": "shift from the substrate's own line, of a surface atom that the species has changed, in eV", "methods_and_checks": ["Plane-wave PAW DFT in VASP 6.6.1, as the difference of total energies with and without a core hole, corrected on a surface for the hole's periodic images. Each functional takes the same structure, which r²SCAN+rVV10 in our DFT code relaxed, mostly from a learned potential's proposal. Each element's binding energies are tied to one measured line, so the functionals' agreement on their size shows little, and it's their changes between members that test them. The runs have a frozen core, and on our test molecules r²SCAN's 2p shifts of Al, Si, P and S were on average 6 to 7% larger than all-electron PySCF's, by up to 0.6 eV, and some metals' were off by as large a share or more. A small shift whose initial- and final-state parts nearly cancel can be off by a larger one. A member with unlike atoms of an element gives the sort that its note names. Unless the quantity names an element, that atom can be of another element from one member to the next, as the one that binds comes first. Outside metals each face has its own zero, its vacuum level, so a change of binding energy between faces includes that of their potentials, and spectra wouldn't show it as it stands. Members can differ in their site and coverage, and their own records have the known errors."], "members": [{"member": "Cl", "note": "1s of surface O bonded to 3 La, and to Al of the species; its own record has a doubt; its sort is unchecked against measurements. Its energy was slow to settle, as La₂O₃'s is without a hole too.", "r²SCAN": 0.75, "HSE06": 0.77, "PBEsol": 0.66}, {"member": "Et", "note": "1s of surface O bonded to 3 La, and to Al of the species; its own record has a doubt; its sort is unchecked against measurements. Its energy was slow to settle, as La₂O₃'s is without a hole too.", "r²SCAN": 0.8, "HSE06": 0.83, "PBEsol": 0.7}, {"member": "Me", "note": "1s of surface O bonded to 3 La, and to Al of the species; its own record has a doubt; its sort is unchecked against measurements. Its energy was slow to settle, as La₂O₃'s is without a hole too.", "r²SCAN": 0.78, "HSE06": 0.82, "PBEsol": 0.69}], "agreement": {"margin": 0.1, "all methods": {"on_each_member's_sign": {"agree": 3, "disagree": 0}, "on_each_pair's_order": {"agree": 0, "disagree": 0, "too_close_to_tell": 3}}, "HSE06 against r²SCAN": {"on_each_member's_sign": {"agree": 3, "disagree": 0}, "on_each_pair's_order": {"agree": 0, "disagree": 0, "too_close_to_tell": 3}, "mean_difference": 0.03, "mean_absolute_difference_as_percent_of_the_mean_size": 3.9, "mean_absolute_difference_in_changes_between_members_as_percent_of_their_mean_size": null}, "PBEsol against r²SCAN": {"on_each_member's_sign": {"agree": 3, "disagree": 0}, "on_each_pair's_order": {"agree": 0, "disagree": 0, "too_close_to_tell": 3}, "mean_difference": -0.0933, "mean_absolute_difference_as_percent_of_the_mean_size": 12.0, "mean_absolute_difference_in_changes_between_members_as_percent_of_their_mean_size": null}}}, {"quantity": "C 1s binding energy from the clean face's vacuum level, in eV", "methods_and_checks": ["Plane-wave PAW DFT in VASP 6.6.1, as the difference of total energies with and without a core hole, corrected on a surface for the hole's periodic images. Each functional takes the same structure, which r²SCAN+rVV10 in our DFT code relaxed, mostly from a learned potential's proposal. Each element's binding energies are tied to one measured line, so the functionals' agreement on their size shows little, and it's their changes between members that test them. The runs have a frozen core, and on our test molecules r²SCAN's 2p shifts of Al, Si, P and S were on average 6 to 7% larger than all-electron PySCF's, by up to 0.6 eV, and some metals' were off by as large a share or more. A small shift whose initial- and final-state parts nearly cancel can be off by a larger one. A member with unlike atoms of an element gives the sort that its note names. Unless the quantity names an element, that atom can be of another element from one member to the next, as the one that binds comes first. Outside metals each face has its own zero, its vacuum level, so a change of binding energy between faces includes that of their potentials, and spectra wouldn't show it as it stands. Members can differ in their site and coverage, and their own records have the known errors."], "members": [{"member": "Et", "note": "1s of C in C2H6AlO, bonded to 2 H, C and Al; its own record has a doubt; its sort is unchecked against measurements. Its energy was slow to settle, as La₂O₃'s is without a hole too.", "r²SCAN": 287.84, "HSE06": 287.91, "PBEsol": 287.94}, {"member": "Me", "note": "1s of C in CH4AlO, bonded to 3 H and Al; its own record has a doubt; its sort is unchecked against measurements. Its energy was slow to settle, as La₂O₃'s is without a hole too.", "r²SCAN": 287.78, "HSE06": 287.84, "PBEsol": 287.85}], "agreement": {"margin": 0.1, "all methods": {"on_each_member's_sign": {"agree": 2, "disagree": 0}, "on_each_pair's_order": {"agree": 0, "disagree": 0, "too_close_to_tell": 1}}, "HSE06 against r²SCAN": {"on_each_member's_sign": {"agree": 2, "disagree": 0}, "on_each_pair's_order": {"agree": 0, "disagree": 0, "too_close_to_tell": 1}, "mean_difference": 0.065, "mean_absolute_difference_as_percent_of_the_mean_size": 0.0, "mean_absolute_difference_in_changes_between_members_as_percent_of_their_mean_size": null}, "PBEsol against r²SCAN": {"on_each_member's_sign": {"agree": 2, "disagree": 0}, "on_each_pair's_order": {"agree": 0, "disagree": 0, "too_close_to_tell": 1}, "mean_difference": 0.085, "mean_absolute_difference_as_percent_of_the_mean_size": 0.0, "mean_absolute_difference_in_changes_between_members_as_percent_of_their_mean_size": null}}}]}